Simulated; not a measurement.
{"material": "amorphous Hf₂Nd₂O₇ on Si", "family": "amorphous insulators on silicon, germanium and other cubic channels", "design": {"channel": "Si", "host": "Hf", "guest": "Nd", "share": 0.5, "nitrogen": 0}, "what": "one cell of amorphous Hf₂Nd₂O₇", "formula": "Hf18Nd18O63", "method": "Quenched from the melt with the learned potential PET-MAD, which also gave the vibrations, and relaxed with its cell in r²SCAN (our DFT code). The gap with vibrations is from one snapshot, so its difference from the gap at rest is noisy. A gap is at Γ. It passes over one filled level for every 20 anions, and up to as many empty ones that are spread over fewer than ten atoms. The optical permittivity is from r²SCAN in VASP.", "check_against_measurements": {"summary": "This method failed its check, against internal photoemission from one group on 12 channels and photoemission from seven groups on silicon. Between channels, a change in the insulator's conduction edge over the channel's valence edge was 0.68 eV off (root mean square), where 0.5 was allowed and predicting no change gives 0.70. A change of insulator was 0.69 eV off for electrons, against 0.64, and 0.87 for holes, against 0.92. Without silica, both were about twice as far off as predicting no change. Against internal photoemission, the conduction edges of insulators other than silica lay 0.5 eV too low on silicon, on average, and 0.5 eV too high on germanium. Barriers for holes were 0.7 eV too high on average, and Al₂O₃'s and HfO₂'s on silicon 0.9 to 2.3 eV too high. Nine of the alloy channels weren't compared, SiGe among them. The channel's gap, which the barrier for electrons subtracts, is unchecked, as are the density, the permittivity and the bonds.", "properties": {}}, "known_limit": "Where our DFT code holds a lanthanide's 4f shell in the core, it uses pslibrary's PAW files with an added f projector. That projector was set by agreement with VASP, so a repeat in VASP isn't wholly independent.", "caveats": ["The learned potential treated Nd as La. DFT has Nd with its 4f shell in the core, so the edges leave out any 4f levels.", "By our own rule, a cell is partly crystallised if its cations' strongest Bragg peak is over half a perfect crystal's. Glassy ones have 0.15 to 0.4 of it, and some lie between.", "The hybrid's gaps of these glasses can miss those of real films by about 2 eV either way. Silica's is 9.9 eV against a measured 8.9 (Afanas'ev and Stesmans, 2000)."], "quench_ps": 14.4, "partly_crystallised": false, "density_g_cm3": 7.997, "optical_permittivity_zz": 4.092, "gap_ev": {"r2scan": 4.322, "hse06": 5.331, "dielectric_dependent_pbe0": 6.023, "dielectric_dependent_pbe0_with_vibrations": 5.859}, "cations": {"Hf": {"anions_around": 6.056, "median_bond_angstrom": 2.082}, "Nd": {"anions_around": 7.056, "median_bond_angstrom": 2.446}}, "largest_force_left_ev_angstrom": 0.32, "structure_from_learned_potential": {"lattice_angstrom": [[11.506, 0.0, 0.0], [0.0, 11.506, 0.0], [0.0, 0.0, 11.506]], "sites_fractional": [["Hf", 0.2037, 0.8236, 0.8919], ["Hf", 0.6195, 0.0324, 0.5805], ["Hf", 0.1402, 0.2801, 0.4108], ["Nd", 0.3053, 0.4518, 0.9094], ["Nd", 0.1873, 0.929, 0.6047], ["O", 0.0414, 0.7908, 0.8575], ["O", 0.3514, 0.0426, 0.5703], ["Hf", 0.7353, 0.2339, 0.746], ["O", 0.4841, 0.3848, 0.5693], ["O", 0.7875, 0.6508, 0.8602], ["O", 0.3348, 0.2541, 0.0221], ["O", 0.717, 0.1992, 0.3026], ["O", 0.4079, 0.7404, 0.1607], ["Hf", 0.3488, 0.0925, 0.4017], ["O", 0.3029, 0.7957, 0.4899], ["O", 0.5974, 0.7767, 0.9386], ["O", 0.4248, 0.5755, 0.8102], ["O", 0.4641, 0.3315, 0.8408], ["Nd", 0.1595, 0.6383, 0.4602], ["O", 0.9764, 0.9998, 0.6003], ["Nd", 0.9466, 0.974, 0.8033], ["O", 0.7259, 0.3962, 0.6988], ["Hf", 0.73, 0.6843, 0.0248], ["O", 0.1801, 0.4361, 0.4735], ["Nd", 0.3946, 0.2242, 0.6728], ["O", 0.8702, 0.1522, 0.0762], ["Nd", 0.743, 0.3092, 0.1083], ["Nd", 0.9029, 0.1239, 0.4403], ["O", 0.5848, 0.8922, 0.6812], ["O", 0.962, 0.9137, 0.1147], ["O", 0.4691, 0.4004, 0.3243], ["O", 0.3639, 0.4879, 0.11], ["O", 0.7109, 0.4512, 0.2877], ["O", 0.8954, 0.1866, 0.7862], ["O", 0.2245, 0.6695, 0.9772], ["Nd", 0.642, 0.3294, 0.4489], ["Nd", 0.9534, 0.7403, 0.2424], ["O", 0.1553, 0.9967, 0.8203], ["O", 0.1008, 0.4124, 0.9131], ["O", 0.3172, 0.2598, 0.4702], ["Nd", 0.1345, 0.9823, 0.2052], ["O", 0.3107, 0.9492, 0.3045], ["O", 0.6517, 0.5348, 0.0378], ["O", 0.8951, 0.6722, 0.0698], ["Hf", 0.5121, 0.2113, 0.96], ["Hf", 0.3817, 0.3173, 0.1845], ["Nd", 0.5439, 0.5633, 0.2189], ["O", 0.42, 0.0689, 0.9108], ["Hf", 0.6754, 0.82, 0.3451], ["O", 0.1646, 0.7562, 0.2503], ["O", 0.5389, 0.7194, 0.3956], ["Hf", 0.3601, 0.4428, 0.4607], ["O", 0.6927, 0.7275, 0.1959], ["O", 0.1326, 0.1293, 0.0575], ["O", 0.6771, 0.2619, 0.9102], ["O", 0.2305, 0.23, 0.7976], ["O", 0.6, 0.0776, 0.0828], ["Nd", 0.4738, 0.9021, 0.0463], ["Nd", 0.8294, 0.5665, 0.6128], ["Nd", 0.0014, 0.5974, 0.9168], ["O", 0.7831, 0.9188, 0.9221], ["O", 0.7391, 0.9602, 0.235], ["O", 0.2665, 0.9312, 0.0194], ["O", 0.2205, 0.3164, 0.2493], ["O", 0.9777, 0.5766, 0.3656], ["Hf", 0.8867, 0.4416, 0.3218], ["Nd", 0.0697, 0.327, 0.1042], ["Hf", 0.2451, 0.1081, 0.9303], ["O", 0.4317, 0.1565, 0.2518], ["O", 0.8983, 0.4205, 0.1435], ["O", 0.045, 0.7677, 0.5618], ["O", 0.9859, 0.2912, 0.3198], ["O", 0.5363, 0.1078, 0.4458], ["O", 0.1699, 0.1053, 0.3797], ["O", 0.5398, 0.315, 0.1001], ["O", 0.8096, 0.7342, 0.4253], ["O", 0.5272, 0.9158, 0.2882], ["O", 0.827, 0.4083, 0.4838], ["Hf", 0.2477, 0.6264, 0.1538], ["Hf", 0.3847, 0.7914, 0.3328], ["Hf", 0.5986, 0.0796, 0.2614], ["Nd", 0.6008, 0.498, 0.8313], ["O", 0.3286, 0.6007, 0.3276], ["O", 0.748, 0.16, 0.5754], ["O", 0.5817, 0.142, 0.7176], ["O", 0.9759, 0.5096, 0.7204], ["O", 0.2874, 0.8126, 0.7451], ["O", 0.7305, 0.9451, 0.4744], ["Hf", 0.8169, 0.9947, 0.0808], ["Hf", 0.904, 0.8558, 0.5206], ["O", 0.042, 0.2344, 0.547], ["Hf", 0.6943, 0.796, 0.7826], ["O", 0.9686, 0.9274, 0.3704], ["Nd", 0.0444, 0.3172, 0.7317], ["Nd", 0.4366, 0.71, 0.6488], ["O", 0.6395, 0.6547, 0.6901], ["O", 0.1115, 0.5317, 0.1366], ["O", 0.8343, 0.8311, 0.6871], ["O", 0.329, 0.5713, 0.5689]]}, "structure_after_r2scan": {"lattice_angstrom": [[11.861, 0.135, -0.204], [0.135, 11.525, 0.53], [-0.204, 0.53, 10.385]], "sites_fractional": [["Hf", 0.1943, 0.8352, 0.9015], ["Hf", 0.644, 0.0144, 0.6069], ["Hf", 0.151, 0.2748, 0.4127], ["Nd", 0.31, 0.4326, 0.868], ["Nd", 0.1561, 0.9367, 0.594], ["O", 0.0717, 0.8183, 0.7693], ["O", 0.3288, 0.03, 0.59], ["Hf", 0.7625, 0.2128, 0.7657], ["O", 0.4998, 0.3804, 0.5748], ["O", 0.8316, 0.7184, 0.8966], ["O", 0.3461, 0.248, 0.0187], ["O", 0.7051, 0.2074, 0.325], ["O", 0.3773, 0.7191, 0.1591], ["Hf", 0.3466, 0.0789, 0.4082], ["O", 0.271, 0.7725, 0.5279], ["O", 0.6141, 0.7854, 0.9423], ["O", 0.4533, 0.5721, 0.8691], ["O", 0.4701, 0.3199, 0.8254], ["Nd", 0.1361, 0.6185, 0.5346], ["O", 0.9671, 0.0047, 0.5815], ["Nd", 0.9538, 0.9893, 0.8094], ["O", 0.7396, 0.3775, 0.674], ["Hf", 0.7392, 0.6894, 0.0651], ["O", 0.1785, 0.4142, 0.5099], ["Nd", 0.4251, 0.1935, 0.6695], ["O", 0.8899, 0.163, 0.1509], ["Nd", 0.7431, 0.316, 0.1163], ["Nd", 0.8998, 0.1631, 0.4194], ["O", 0.5669, 0.87, 0.6804], ["O", 0.9794, 0.9262, 0.0658], ["O", 0.4554, 0.4283, 0.3141], ["O", 0.3185, 0.4822, 0.0923], ["O", 0.7412, 0.4554, 0.2646], ["O", 0.9302, 0.2065, 0.7943], ["O", 0.1559, 0.6802, 0.9951], ["Nd", 0.6631, 0.3548, 0.4481], ["Nd", 0.9597, 0.7658, 0.2659], ["O", 0.1585, 0.0125, 0.8092], ["O", 0.1129, 0.4161, 0.9076], ["O", 0.3303, 0.2586, 0.4578], ["Nd", 0.1413, 0.9793, 0.1974], ["O", 0.3223, 0.9369, 0.3129], ["O", 0.6763, 0.542, 0.9999], ["O", 0.8866, 0.6306, 0.1468], ["Hf", 0.5224, 0.208, 0.9756], ["Hf", 0.3767, 0.3184, 0.1934], ["Nd", 0.5048, 0.5547, 0.1069], ["O", 0.4301, 0.0712, 0.9133], ["Hf", 0.6432, 0.7949, 0.3347], ["O", 0.1609, 0.764, 0.2519], ["O", 0.4998, 0.7422, 0.4329], ["Hf", 0.3582, 0.4415, 0.4804], ["O", 0.6217, 0.6794, 0.2085], ["O", 0.1356, 0.1293, 0.0401], ["O", 0.6789, 0.2805, 0.9112], ["O", 0.2476, 0.2453, 0.7722], ["O", 0.6447, 0.1098, 0.1049], ["Nd", 0.4637, 0.8821, 0.0321], ["Nd", 0.8408, 0.5535, 0.5723], ["Nd", 0.9919, 0.5772, 0.9465], ["O", 0.7978, 0.0476, 0.913], ["O", 0.7686, 0.8458, 0.1708], ["O", 0.2662, 0.9394, 0.0323], ["O", 0.2172, 0.2959, 0.2306], ["O", 0.9739, 0.5855, 0.3987], ["Hf", 0.9153, 0.4718, 0.2776], ["Nd", 0.0571, 0.2991, 0.0891], ["Hf", 0.2571, 0.1136, 0.9205], ["O", 0.4426, 0.153, 0.2518], ["O", 0.9013, 0.4211, 0.0681], ["O", 0.018, 0.7932, 0.4946], ["O", 0.004, 0.3128, 0.3053], ["O", 0.5232, 0.0919, 0.4812], ["O", 0.1728, 0.0914, 0.3801], ["O", 0.532, 0.3433, 0.0924], ["O", 0.789, 0.739, 0.4404], ["O", 0.5464, 0.9211, 0.231], ["O", 0.8615, 0.3912, 0.4636], ["Hf", 0.2169, 0.6057, 0.1685], ["Hf", 0.3438, 0.7643, 0.3484], ["Hf", 0.5981, 0.0779, 0.292], ["Nd", 0.6084, 0.4628, 0.808], ["O", 0.286, 0.5886, 0.3655], ["O", 0.7656, 0.1467, 0.5862], ["O", 0.605, 0.1226, 0.7421], ["O", 0.0011, 0.5361, 0.6906], ["O", 0.3333, 0.812, 0.819], ["O", 0.6974, 0.9578, 0.4242], ["Hf", 0.8334, 0.011, 0.1002], ["Hf", 0.8763, 0.8857, 0.5006], ["O", 0.056, 0.2092, 0.5487], ["Hf", 0.6978, 0.7734, 0.7766], ["O", 0.9127, 0.9659, 0.3244], ["Nd", 0.0612, 0.3309, 0.7097], ["Nd", 0.4275, 0.7128, 0.6764], ["O", 0.6698, 0.6341, 0.6879], ["O", 0.0811, 0.5146, 0.1778], ["O", 0.7888, 0.8971, 0.6763], ["O", 0.3232, 0.5367, 0.6374]]}, "run_times": ["r²SCAN and HSE06 on the channel's crystal in our DFT code (8 atoms): 26 s on 16 vCPUs (Intel Xeon).", "melt, quench and vibrations of the glass with PET-MAD, 6 runs (99 atoms): 936 to 2,551 s each on 4 vCPUs (AMD EPYC, Intel Xeon).", "r²SCAN relaxation of the glass in our DFT code, 6 runs (99 atoms): 188 to 785 s each on 16 vCPUs (AMD EPYC, Intel Xeon).", "levels of the glass in our DFT code, once with HSE06 and twice with dielectric-dependent PBE0, 6 runs (99 atoms): 411 to 823 s each on 16 vCPUs (AMD EPYC, Intel Xeon).", "melt and quench of the insulator on the channel with PET-MAD, 10 runs (214 atoms): 956 to 1,427 s each on 16 vCPUs (AMD EPYC).", "r²SCAN relaxation of the stack in our DFT code, 10 runs (214 atoms): 167 to 447 s each on 16 vCPUs (AMD EPYC, Intel Xeon)."]}